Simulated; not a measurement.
{"material": "P-6m2 MoP(10-10) on P3₁21 IrGe₄(10-11)", "family": "joints between two conductors", "design": {"substrate": "IrGe4", "film": "MoP", "fit": 1}, "method": "One abrupt interface between two stoichiometric slabs in vacuum, at 0 K, with the film strained to the substrate. Indices are on the axes of each space group's standard setting. Each crystal was relaxed beforehand in r²SCAN+rVV10 in VASP. The learned potential PET-MAD ranked its faces and endings, and with D3 chose the arrangement, and but for magnetic metals and some other magnets set the film's thinning and inner displacements and each slab's far face, which DFT holds as they are. r²SCAN+rVV10 in our DFT code (PAW, 480 eV, dipole correction) relaxed up to 6 Å on each side of the interface, and the same atoms of each slab alone, for up to three pairs of endings. The values are those of the pair with the highest work of separation less the cost of its two cuts, which is the potential's less what the bare slabs gain in DFT.", "check_against_measurements": {"summary": "The works were compared with published values for 30 pairs. The 6 pairs of solid elements, whose values rest on estimated surface energies, were 0.27 J/m² off (root mean square), but the 24 of a metal on a carbide, nitride or boride, mostly measured as liquid drops and then raised by 28% (the median by which the solid metals' calculated surface energies exceed their liquids' measured surface tensions), were 1.3 J/m² too high on average, and their differences hardly beat predicting none (1.15 against 1.26 J/m²). The work functions of 41 faces, nearly all of elements, were 0.31 eV off, and 0.11 eV too low on average. Works between other compounds, and the distance, are unchecked. About a fifth of the library was added after this comparison: most of its magnets, ordered alloys and semimetals, every crystal of over 24 atoms, and those with Pr, Nd or a noble gas.", "properties": {"work of separation": {"bar": "missed, with an error in a change of 1.18 J/m², against a bar of 0.45 and 1.44 for predicting no change", "least_change_taken_as_resolved": "1.45 J/m²"}, "contact potential": {"bar": "missed, with an error in a change of 0.41 eV, against a bar of 0.30 and 0.82 for predicting no change", "least_change_taken_as_resolved": "0.45 eV"}}}, "warnings": ["Nothing tests how far the two crystals would react in time, or whether this interface could be grown. Other faces, endings or oxygen contents can give very different values."], "substrate": {"formula": "IrGe4", "space_group": "P3_121", "lattice_lengths_A": [6.206, 6.206, 7.779], "face": "(10-11)", "cells_in_the_ending": 1, "outer_planes_before_relaxing": "Ge₃, Ge at 0.5 Å, Ir₃ at 1.1 Å, Ge at 1.7 Å", "on_the_relaxed_bare_face": "each element's outermost atom lies at a depth of 0.0 Å for Ge and 1.1 Å for Ir", "bare_work_function_eV": 4.65}, "film": {"formula": "MoP", "space_group": "P-6m2", "lattice_lengths_A": [3.229, 3.229, 3.18], "face": "(10-10)", "cells_in_the_ending": 1, "outer_planes_before_relaxing": "P, Mo at 0.9 Å, P at 2.8 Å", "on_the_relaxed_bare_face": "each element's outermost atom lies at a depth of 0.0 Å for P and 1.1 Å for Mo", "note": "The lattice lengths are the unstrained crystal's, and the bare levels the strained film's.", "bare_work_function_eV": 5.37}, "fit": "6 cells of MoP(10-10) on 1 of IrGe₄(10-11), with [0001] along [1-210], in 58.7 Å² and 105 atoms; the film is strained by −2.4% and −2.4% in the plane and +1.7% along its normal", "values": {"work_of_separation_J_per_m2": 2.15, "shortest_distance_across_A": 2.36, "contact_potential_eV": 0.72}, "standard_errors": {}, "definitions": {"work_of_separation_J_per_m2": "The energy to part the interface into two relaxed slabs, with the film still strained.", "shortest_distance_across_A": "The shortest distance between an atom of the substrate and one of the film.", "contact_potential_eV": "The film's work function less the substrate's, on the bare faces that join."}, "search": ["the learned potential PET-MAD, with D3's dispersion, relaxed 32 placings of 2 pairs of endings, and has a work of separation of 2.21 J/m² for this one", "IrGe₄ ends, before relaxing and in one cell of its face, in Ge₃, Ge at 0.5 Å, Ir₃ at 1.1 Å, Ge at 1.7 Å", "MoP ends, before relaxing and in one cell of its face, in P, Mo at 0.9 Å, P at 2.8 Å"], "other_endings": ["in the same DFT with IrGe₄ ending in Ge₄, Ge₃ at 1.2 Å, Ge at 1.6 Å, Ir₃ at 2.2 Å, which ranks 0.75 J/m² behind: contact potential +0.58 eV and work of separation 1.38 J/m², with a bare work function of 4.80 eV for IrGe₄ and P–Ge nearest across (its joined cell's furthest atom, of Ge, moved 0.87 Å)"], "bonding": "shortest distance across 2.36 Å (P–Ge, the film's atom first); contacts within 1.17 times their covalent radii and 0.7 Å of both atoms' shortest: P–Ge 8.5 per nm² at 2.36–2.59 Å, P–Ir 5.1 per nm² at 2.44–2.55 Å, Mo–Ge 6.8 per nm² at 2.64–2.83 Å", "structure": {"cell_A": [[6.206, 0.0, 0.0], [-3.103, 9.455, 0.0], [0.0, 0.0, 40.32]], "symbols": "Ge Ge Ge Ge Ge Ge Ge Ge Ir Ir Ir Ge Ge Ge Ge Ge Ge Ge Ge Ge Ge Ge Ge Ir Ir Ir Ge Ge Ge Ge Ge Ge Ge Ge Ge Ge Ge Ge Ir Ir Ir Ge Ge Ge Ge Mo P Mo P Mo P Mo P Mo P Mo P Mo P Mo P Mo P Mo P Mo P Mo P Mo P Mo P Mo P Mo P Mo P Mo P Mo P Mo P Mo P Mo P Mo P Mo P Mo P Mo P Mo P Mo P Mo P Mo P", "substrate_atoms": 45, "positions_from_the_learned_potential_A": [[0.69, 6.22, 7.13], [3.25, 8.84, 7.09], [-0.42, 8.54, 7.57], [4.15, 1.26, 7.22], [3.15, 6.46, 8.29], [1.82, 3.15, 8.85], [-1.09, 4.59, 8.63], [0.05, 1.35, 8.99], [-2.09, 8.57, 9.59], [1.16, 5.45, 9.62], [4.06, 2.45, 9.66], [3.32, 0.07, 9.91], [-0.94, 6.59, 10.52], [1.93, 7.71, 10.49], [3.35, 4.74, 10.68], [0.84, 0.25, 11.79], [2.62, 2.27, 11.78], [-0.73, 2.28, 11.78], [0.78, 4.32, 11.81], [0.23, 9.37, 12.93], [-1.19, 6.29, 13.04], [2.17, 7.41, 13.06], [3.24, 4.5, 13.4], [4.09, 2.18, 13.93], [-1.97, 8.53, 14.0], [0.98, 5.43, 14.07], [0.13, 3.14, 14.67], [5.3, 0.21, 14.9], [1.93, 1.31, 15.01], [0.24, 7.7, 15.09], [3.89, 3.31, 16.17], [-0.43, 5.4, 16.26], [2.37, 5.39, 16.23], [-2.21, 7.37, 16.24], [0.26, 2.84, 17.36], [1.76, 9.22, 17.37], [2.14, 0.96, 17.53], [0.2, 7.65, 18.63], [0.96, 5.24, 18.41], [4.21, 2.19, 18.39], [-2.13, 8.45, 18.46], [3.03, 6.37, 19.13], [2.19, 3.27, 19.28], [-1.25, 4.44, 19.11], [5.9, 0.78, 19.48], [2.51, 0.51, 33.23], [0.96, 2.08, 32.45], [2.51, 2.09, 30.55], [0.96, 3.66, 29.58], [2.51, 0.51, 27.71], [0.96, 2.09, 26.74], [2.51, 2.08, 24.87], [0.95, 3.66, 23.91], [2.51, 3.67, 22.07], [0.98, 2.07, 21.06], [-0.59, 6.81, 33.23], [-2.14, 8.39, 32.45], [-0.59, 8.39, 30.55], [0.96, 0.51, 29.58], [-0.59, 6.81, 27.71], [-2.14, 8.39, 26.74], [-0.59, 8.38, 24.88], [0.96, 0.5, 23.91], [2.52, 0.5, 22.09], [-2.05, 8.38, 20.92], [-0.59, 3.66, 33.23], [4.06, 5.24, 32.45], [-0.59, 5.24, 30.55], [-2.14, 6.81, 29.58], [-0.59, 3.66, 27.71], [4.06, 5.24, 26.74], [-0.59, 5.24, 24.87], [-2.16, 6.82, 23.92], [-0.59, 6.81, 22.13], [4.06, 5.26, 21.17], [5.61, 0.51, 33.23], [4.06, 2.08, 32.45], [-0.59, 2.09, 30.55], [4.06, 3.66, 29.58], [5.61, 0.51, 27.71], [4.06, 2.09, 26.74], [-0.59, 2.08, 24.88], [4.07, 3.65, 23.91], [-0.59, 3.64, 22.07], [4.05, 2.05, 20.96], [2.51, 6.81, 33.23], [0.96, 8.39, 32.45], [2.51, 8.39, 30.55], [4.06, 0.51, 29.58], [2.51, 6.81, 27.71], [0.96, 8.39, 26.74], [2.51, 8.39, 24.88], [4.06, 0.5, 23.91], [5.61, 0.46, 22.07], [0.9, 8.35, 20.91], [2.51, 3.66, 33.23], [0.96, 5.24, 32.45], [2.51, 5.24, 30.55], [0.96, 6.81, 29.58], [2.51, 3.66, 27.71], [0.96, 5.24, 26.74], [2.51, 5.23, 24.88], [0.97, 6.81, 23.92], [2.5, 6.84, 22.04], [0.92, 5.28, 20.93]], "relaxed_positions_A": [[0.69, 6.22, 7.13], [3.25, 8.84, 7.09], [-0.42, 8.54, 7.57], [4.15, 1.26, 7.22], [3.15, 6.46, 8.29], [1.82, 3.15, 8.85], [-1.09, 4.59, 8.63], [0.05, 1.35, 8.99], [-2.09, 8.57, 9.59], [1.16, 5.45, 9.62], [4.06, 2.45, 9.66], [3.32, 0.07, 9.91], [-0.94, 6.59, 10.52], [1.93, 7.71, 10.49], [3.35, 4.74, 10.68], [0.84, 0.25, 11.79], [2.62, 2.27, 11.78], [-0.73, 2.28, 11.78], [0.78, 4.32, 11.81], [0.23, 9.37, 12.93], [-1.19, 6.29, 13.04], [2.17, 7.41, 13.06], [3.24, 4.5, 13.4], [4.09, 2.18, 13.93], [-1.97, 8.53, 14.0], [0.98, 5.43, 14.07], [0.12, 3.15, 14.63], [5.3, 0.21, 14.91], [1.92, 1.31, 15.0], [0.25, 7.71, 15.06], [3.89, 3.26, 16.19], [-0.4, 5.42, 16.29], [2.39, 5.39, 16.25], [-2.2, 7.39, 16.27], [0.27, 2.89, 17.35], [1.79, 9.26, 17.38], [2.12, 1.03, 17.53], [0.2, 7.67, 18.54], [0.98, 5.26, 18.43], [4.2, 2.18, 18.43], [-2.11, 8.48, 18.48], [2.87, 6.59, 19.31], [2.35, 3.46, 19.36], [-0.94, 4.16, 19.44], [5.93, 0.81, 19.52], [2.53, 0.55, 33.32], [0.98, 2.12, 32.54], [2.53, 2.12, 30.64], [0.97, 3.7, 29.67], [2.53, 0.55, 27.8], [0.98, 2.12, 26.83], [2.53, 2.12, 24.95], [0.98, 3.7, 23.96], [2.53, 3.73, 22.09], [1.02, 2.11, 21.06], [-0.58, 6.85, 33.32], [-2.13, 8.42, 32.54], [-0.58, 8.43, 30.64], [0.97, 0.55, 29.67], [-0.57, 6.85, 27.8], [-2.13, 8.43, 26.83], [-0.57, 8.43, 24.97], [0.98, 0.55, 23.98], [2.54, 0.53, 22.15], [-2.0, 8.44, 20.92], [-0.58, 3.7, 33.32], [4.08, 5.27, 32.54], [-0.58, 5.27, 30.64], [-2.13, 6.85, 29.67], [-0.57, 3.7, 27.8], [4.08, 5.27, 26.83], [-0.57, 5.28, 24.95], [-2.13, 6.86, 23.99], [-0.57, 6.86, 22.17], [4.08, 5.34, 21.1], [5.63, 0.55, 33.32], [4.08, 2.12, 32.54], [-0.58, 2.12, 30.64], [4.08, 3.7, 29.67], [5.63, 0.55, 27.8], [4.08, 2.12, 26.83], [-0.57, 2.12, 24.94], [4.08, 3.7, 23.96], [-0.58, 3.68, 22.1], [4.04, 2.04, 20.98], [2.53, 6.85, 33.32], [0.98, 8.42, 32.54], [2.53, 8.43, 30.64], [4.08, 0.55, 29.67], [2.53, 6.85, 27.8], [0.98, 8.43, 26.83], [2.53, 8.43, 24.95], [4.08, 0.54, 23.98], [5.63, 0.49, 22.13], [0.92, 8.4, 20.93], [2.53, 3.7, 33.32], [0.98, 5.27, 32.54], [2.53, 5.27, 30.64], [0.97, 6.85, 29.67], [2.53, 3.7, 27.8], [0.98, 5.27, 26.83], [2.53, 5.28, 24.94], [0.98, 6.86, 23.99], [2.52, 6.91, 22.1], [0.92, 5.35, 20.98]], "largest_force_eV_per_A": 0.028}, "run_times": ["structure search with the learned potential PET-MAD and D3 (105 atoms): 168 s on 16 vCPUs (AMD EPYC).", "r²SCAN+rVV10 relaxation of a slab in our DFT code, 5 runs (45 to 105 atoms): 55 to 434 s each on 16 vCPUs (AMD EPYC, Intel Xeon).", "r²SCAN+rVV10 single point of a slab in our DFT code, 5 runs (45 to 105 atoms): 44 to 666 s each on 16 vCPUs (AMD EPYC, Intel Xeon)."]}